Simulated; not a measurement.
{"formula": "Eu2AmTaO6", "space_group": "P2_1/c", "property": "Bader charges", "method": {"name": "r²SCAN, with Bader's analysis of the density", "program": "our DFT code", "known_error": "In our tests on over 100 crystals, our DFT code's and VASP's mean charges of an element differed by 0.01 e in the median, and by about 0.3 e at most, in perchlorates, where our DFT code's match a calculation with all the electrons."}, "notes": ["A Bader charge is not an oxidation state: in a salt it's usually smaller, and in an alloy it also counts how the atoms share the space.", "Our own script averages the atoms' charges, and gives any maximum of the density on a bond between two like atoms of a non-metal or metalloid to those atoms.", "The values leave out spin–orbit coupling.", "The remaining notes are on the crystal's structure and ground state.", "Nearly all the compounds of Am from which the hull is built are copies of like elements' compounds, so a missing competing phase is likelier than usual.", "r²SCAN can make the volume of a compound of divalent Eu 5% too small.", "A partly filled 5f shell has several states in r²SCAN, and a calculation can end in one that is up to 0.1 eV per atom above the lowest, with another gap and another ranking of the magnetic orders. In our tests against measurement, r²SCAN bound trivalent americium too weakly, by about 0.8 eV for each Am atom, and tetravalent by 0.4. So it can make americium divalent where it really isn't.", "The ground state's moments on americium are the spins alone, without the orbital moments that spin–orbit coupling brings. In trivalent americium, the usual kind, the orbital moment cancels the spin, so americium may really have no moment.", "With spin–orbit coupling a gap in r²SCAN is usually too narrow, so it needn't be nearer the real one than the gap without.", "r²SCAN can choose the wrong magnetic order, or give one to a crystal that really has none."], "values": {"mean_charges_e": {"Eu": 1.69, "Am": 1.87, "Ta": 2.96, "O": -1.37}, "mean_basin_volumes_Å3": {"Eu": 17.4, "Am": 18.1, "Ta": 9.1, "O": 13.8}}, "structure": {"cell": {"a": 5.796, "b": 5.989, "c": 10.115, "beta": 124.53}, "sites": [["Eu", "4e", 0.2656, 0.0542, 0.748], ["Am", "2a", 0, 0, 0], ["Ta", "2d", 0.5, 0, 0.5], ["O", "4e", 0.1615, 0.0446, 0.2754], ["O", "4e", 0.2796, 0.6828, 0.0567], ["O", "4e", 0.3936, 0.2238, 0.0666]], "relaxed_in": "r²SCAN", "starting_structure": "a guess, made by putting other elements into another crystal's structure, with its cell estimated from like compounds, by learned potentials and a fit to DFT's volumes"}, "ground_state": {"method": "r²SCAN", "program": "our DFT code", "energy_above_hull_meV_per_atom": 7, "magnetic_order": "ferromagnetic"}, "notes_on_the_results": {"notes": ["The remaining notes are on the crystal's structure and ground state.", "r²SCAN puts europium's filled 4f states too high, so the real gap may be much wider than r²SCAN's. r²SCAN puts the filled 5f levels of americium too high and the empty ones too low, so the real gap may be much wider than r²SCAN's, as it was by 1.5 to 2 eV in our tests of three dioxides."]}, "run_times": {"this_property": ["Our DFT code, r²SCAN single point with Bader charges (20 atoms, 160 k-points, spin-polarised): 7.3 min on 16 vCPUs (Intel Xeon)."]}}